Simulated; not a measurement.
{"formula": "ScRh3Ga2", "space_group": "P-3m1", "property": "optical response and colour of a metal", "method": {"name": "r²SCAN", "program": "dft", "known_error": "In our tests on 21 metals, its reflectance near 633 nm missed the measured one by 4 percentage points in the median, but by 19 to 28 in copper, TiN and AuAl₂, and in an earlier test by 38 in VN."}, "notes": ["The spectrum is that of independent particles, without local fields or spin–orbit coupling. The free electrons' damping isn't calculated, but taken as 0.1 eV. The transitions between bands are smeared by 0.1 eV, and their lifetimes, which would smooth peaks and dips, are left out.", "A reflectance is a flat surface's at normal incidence, and the colour is that of its mirror reflection in daylight. They and ε are means over polarisations. The film is free-standing and has that mean ε, and the sunlight is AM1.5G. The sphere is far smaller than the wavelength, and a value for a range is a mean over photon energy.", "The lowest plasmon is taken as the first energy at which ε₁ rises through zero with an ε₂ under 2, or under 5 if that zero is sharp. The strongest peak of energy loss can lie far higher. Over 8 eV ε₁ often grazes zero, so the plasmon can be many eV wide, and another zero could have counted. Its energy hasn't been tested against measurement."], "caution": "The crystal's structure or ground state is in some doubt; see the notes after the results.", "values": {"unscreened_plasma_energy_of_free_electrons_eV": 3.85, "least_unscreened_plasma_energy_over_polarisations_eV": 3.51, "polarisation_of_plasmon_and_onset": "across c", "lowest_plasmon_eV": 15.42, "interband_onset_eV": null, "reflectance_percent": {"450 nm": 43, "550 nm": 47, "633 nm": 48, "650 nm": 49}, "permittivity_at_633_nm": {"ε1": 3.8, "ε2": 17}, "interband_ε2": {"0.5 eV": 24, "0.75 eV": 26, "1 eV": 27, "1.25 eV": 23, "1.5 eV": 21, "2 eV": 17, "3 eV": 13, "5 eV": 13}, "colour_CIELAB": {"L*": 74, "a*": 0, "b*": 4, "C*": 4}, "sunlight_absorbed_by_an_opaque_piece_percent": 49, "daylight_through_a_10_nm_film_percent": 27, "width_of_hyperbolic_range_eV": 0.0, "absorption_of_a_small_sphere_in_water_um2_per_um3": {"400 to 700 nm": 14, "700 to 1350 nm": 5.5}, "mean_interband_ε2_from_800_to_2500_nm": 24}, "structure": {"cell": {"a": 4.339, "c": 5.285}, "sites": [["Sc", "1a", 0, 0, 0], ["Rh", "1b", 0, 0, 0.5], ["Rh", "2d", "1/3", "2/3", 0.1849], ["Ga", "2d", "1/3", "2/3", 0.6763]], "relaxed_in": "r²SCAN", "starting_structure": "a guess, made by putting other elements into another crystal's structure, and relaxing or resizing it with learned potentials"}, "ground_state": {"method": "r²SCAN", "program": "dft", "energy_above_hull_meV_per_atom": 3, "magnetic_order": "none"}, "notes_on_the_results": {"notes": ["The free electrons' plasma energy is 3.85 eV (4.0 across c and 3.5 along c). The plasmon is given for light polarised across c, where the crystal conducts best. That polarisation's ε₁ first rises through zero at 0.76 eV, but with an ε₂ of 27 that is too damped to count as a plasmon. The lowest zero that is sharp, or has little loss, is the plasmon at 15.42 eV.", "Up to 8 eV, the mean ε₂ of the transitions between bands has local peaks of 27 at 0.9 eV and 17 at 4.4 eV. For light polarised across c, the ε₂ of the transitions between bands is already over 1 at 0.3 eV, the lowest energy that is looked at, so no onset is given. A clear window, in which it stays under 1 just above the plasmon, is looked for only where the plasmon lies under 5 eV.", "At 633 nm, depending on the polarisation, it reflects 47% across c and 52% along c, a contrast of 5 points.", "The absorption of a small sphere of it in water has no strong, clear peak between 0.5 and 5 eV, but rises to 41 μm² per μm³ by 5 eV. The sphere's plasmon needs ε₁ near −3.5 and a small ε₂.", "From 0.60 eV to 0.75 eV, ε₁ is negative for one polarisation and positive for another, and that is the widest of several such stretches. But to count as hyperbolic it has to be larger in size than ε₂ in both, and no such range is 0.05 eV wide. Within that stretch it comes nearest at 0.67 eV, where ε is −5.0 + 28i across c and 5.7 + 34i along c.", "The remaining notes are on the crystal's structure and ground state.", "Learned potentials relaxed some other structures of this formula and put them higher, and DFT didn't calculate them, so one may still be lower."]}, "run_times": {"this_property": ["r²SCAN single point with independent-particle optics (6 atoms, 800 k-points, 48 empty bands): 12 min on 4 vCPUs (AMD EPYC)."]}}